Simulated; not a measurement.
{"series": "Ag in the voids of amorphous equal alloys of Ru", "what_changes": "the other metal", "about": "These values are gathered from the members' own records, and the series may have further members that aren't given here. A pair of members is compared in the methods that have both. The methods disagree on it if two put it in opposite orders, each by more than any stated margin, and it's otherwise too close to tell if one is within that margin. Signs are counted likewise. A percentage is null where the mean size is within the margin. Agreement between methods doesn't show that they're right.", "quantities": [{"quantity": "the mean solution energy of an extra atom that was put into a void, against its element, in eV", "methods_and_checks": ["Plane-wave PAW DFT, on paths that a learned potential proposed, in cells of 100 to 120 atoms that learned potentials quenched. The other methods are single points on them, and PBEsol's and RPBE's are scaled to their own volumes. This missed its check. In 16 scored cases in glasses of metals alone, the main method's mean barrier was on average 48% from the measured activation energy of diffusion (Hahn et al., 1987; Dörner and Mehrer, 1991; Sharma et al., 1994; Faupel et al., 2003; Rigoni et al., 2024), and too low in all, where our mark was 20%. So these single hops' barriers and rates shouldn't be taken for those of long-range diffusion. Changes between guests in one glass were off by a mean of 0.18 eV, or 65% of their measured size, and 8 of the 8 over 0.3 eV had the right sign. Ag's mean barrier in CuZr was 32% over a doubtful measurement that we had set aside beforehand. No solution energy was checked. Sites differ, so in nitrides and carbides a case's mean solution energy has a standard error of about 0.24 eV (34% of its typical size), and its mean barrier one of 0.23 eV (18%). In other hosts those are 0.16 eV (26%) and 0.18 eV (16%)."], "members": [{"member": "amorphous Ru₅₀Ti₅₀", "note": "5 of 6 places gave a value. In 3 of 6 places it took a host atom's site. Its record has doubts on 1 of 6 places.", "r²SCAN": 1.12, "PBEsol": 0.83, "RPBE": 1.03}, {"member": "amorphous Ru₅₀Zr₅₀", "note": "In 1 of 6 places it took a host atom's site.", "r²SCAN": 0.53, "PBEsol": 0.34, "RPBE": 0.49}, {"member": "amorphous Ru₅₀Ta₅₀", "note": "In 3 of 6 places it took a host atom's site. Its record has doubts on 1 of 6 places.", "r²SCAN": 1.57, "PBEsol": 1.37, "RPBE": 1.49}], "agreement": {"margin": 0.05, "all methods": {"on_each_member's_sign": {"agree": 3, "disagree": 0}, "on_each_pair's_order": {"agree": 3, "disagree": 0}}, "PBEsol against r²SCAN": {"on_each_member's_sign": {"agree": 3, "disagree": 0}, "on_each_pair's_order": {"agree": 3, "disagree": 0}, "mean_difference": -0.227, "mean_absolute_difference_as_percent_of_the_mean_size": 21.1, "mean_absolute_difference_in_changes_between_members_as_percent_of_their_mean_size": 9.6}, "RPBE against r²SCAN": {"on_each_member's_sign": {"agree": 3, "disagree": 0}, "on_each_pair's_order": {"agree": 3, "disagree": 0}, "mean_difference": -0.07, "mean_absolute_difference_as_percent_of_the_mean_size": 6.5, "mean_absolute_difference_in_changes_between_members_as_percent_of_their_mean_size": 4.8}}}, {"quantity": "the mean barrier of the lowest single hop that was found from where it came to rest, in eV", "methods_and_checks": ["Plane-wave PAW DFT, on paths that a learned potential proposed, in cells of 100 to 120 atoms that learned potentials quenched. The other methods are single points on them, and PBEsol's and RPBE's are scaled to their own volumes. This missed its check. In 16 scored cases in glasses of metals alone, the main method's mean barrier was on average 48% from the measured activation energy of diffusion (Hahn et al., 1987; Dörner and Mehrer, 1991; Sharma et al., 1994; Faupel et al., 2003; Rigoni et al., 2024), and too low in all, where our mark was 20%. So these single hops' barriers and rates shouldn't be taken for those of long-range diffusion. Changes between guests in one glass were off by a mean of 0.18 eV, or 65% of their measured size, and 8 of the 8 over 0.3 eV had the right sign. Ag's mean barrier in CuZr was 32% over a doubtful measurement that we had set aside beforehand. No solution energy was checked. Sites differ, so in nitrides and carbides a case's mean solution energy has a standard error of about 0.24 eV (34% of its typical size), and its mean barrier one of 0.23 eV (18%). In other hosts those are 0.16 eV (26%) and 0.18 eV (16%)."], "members": [{"member": "amorphous Ru₅₀Ti₅₀", "note": "5 of 6 places gave a value. In 3 of 6 places it took a host atom's site. Its record has doubts on 1 of 6 places.", "r²SCAN": 1.22, "PBEsol": 1.29, "RPBE": 1.1}, {"member": "amorphous Ru₅₀Zr₅₀", "note": "In 1 of 6 places it took a host atom's site.", "r²SCAN": 1.0, "PBEsol": 1.02, "RPBE": 0.94}, {"member": "amorphous Ru₅₀Ta₅₀", "note": "In 3 of 6 places it took a host atom's site. Its record has doubts on 1 of 6 places.", "r²SCAN": 1.22, "PBEsol": 1.25, "RPBE": 1.14}], "agreement": {"margin": 0.05, "all methods": {"on_each_member's_sign": {"agree": 3, "disagree": 0}, "on_each_pair's_order": {"agree": 2, "disagree": 0, "too_close_to_tell": 1}}, "PBEsol against r²SCAN": {"on_each_member's_sign": {"agree": 3, "disagree": 0}, "on_each_pair's_order": {"agree": 2, "disagree": 0, "too_close_to_tell": 1}, "mean_difference": 0.04, "mean_absolute_difference_as_percent_of_the_mean_size": 3.5, "mean_absolute_difference_in_changes_between_members_as_percent_of_their_mean_size": 22.7}, "RPBE against r²SCAN": {"on_each_member's_sign": {"agree": 3, "disagree": 0}, "on_each_pair's_order": {"agree": 2, "disagree": 0, "too_close_to_tell": 1}, "mean_difference": -0.0867, "mean_absolute_difference_as_percent_of_the_mean_size": 7.6, "mean_absolute_difference_in_changes_between_members_as_percent_of_their_mean_size": 27.3}}}, {"quantity": "the mean energy at that hop's top, against the guest's element, in eV", "methods_and_checks": ["Plane-wave PAW DFT, on paths that a learned potential proposed, in cells of 100 to 120 atoms that learned potentials quenched. The other methods are single points on them, and PBEsol's and RPBE's are scaled to their own volumes. This missed its check. In 16 scored cases in glasses of metals alone, the main method's mean barrier was on average 48% from the measured activation energy of diffusion (Hahn et al., 1987; Dörner and Mehrer, 1991; Sharma et al., 1994; Faupel et al., 2003; Rigoni et al., 2024), and too low in all, where our mark was 20%. So these single hops' barriers and rates shouldn't be taken for those of long-range diffusion. Changes between guests in one glass were off by a mean of 0.18 eV, or 65% of their measured size, and 8 of the 8 over 0.3 eV had the right sign. Ag's mean barrier in CuZr was 32% over a doubtful measurement that we had set aside beforehand. No solution energy was checked. Sites differ, so in nitrides and carbides a case's mean solution energy has a standard error of about 0.24 eV (34% of its typical size), and its mean barrier one of 0.23 eV (18%). In other hosts those are 0.16 eV (26%) and 0.18 eV (16%)."], "members": [{"member": "amorphous Ru₅₀Ti₅₀", "note": "5 of 6 places gave a value. In 3 of 6 places it took a host atom's site. Its record has doubts on 1 of 6 places.", "r²SCAN": 2.34, "PBEsol": 2.12, "RPBE": 2.13}, {"member": "amorphous Ru₅₀Zr₅₀", "note": "In 1 of 6 places it took a host atom's site.", "r²SCAN": 1.53, "PBEsol": 1.36, "RPBE": 1.43}, {"member": "amorphous Ru₅₀Ta₅₀", "note": "In 3 of 6 places it took a host atom's site. Its record has doubts on 1 of 6 places.", "r²SCAN": 2.79, "PBEsol": 2.63, "RPBE": 2.63}], "agreement": {"margin": 0.05, "all methods": {"on_each_member's_sign": {"agree": 3, "disagree": 0}, "on_each_pair's_order": {"agree": 3, "disagree": 0}}, "PBEsol against r²SCAN": {"on_each_member's_sign": {"agree": 3, "disagree": 0}, "on_each_pair's_order": {"agree": 3, "disagree": 0}, "mean_difference": -0.183, "mean_absolute_difference_as_percent_of_the_mean_size": 8.3, "mean_absolute_difference_in_changes_between_members_as_percent_of_their_mean_size": 4.8}, "RPBE against r²SCAN": {"on_each_member's_sign": {"agree": 3, "disagree": 0}, "on_each_pair's_order": {"agree": 3, "disagree": 0}, "mean_difference": -0.157, "mean_absolute_difference_as_percent_of_the_mean_size": 7.1, "mean_absolute_difference_in_changes_between_members_as_percent_of_their_mean_size": 8.7}}}]}